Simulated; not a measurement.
{"formula": "FeSiO3", "space_group": "C2/c", "property": "Bader charges", "method": {"name": "r²SCAN+U (U = 2.5 eV on Fe), with Bader's analysis of the density", "program": "our DFT code", "known_error": "In our tests on over 100 crystals, our DFT code's and VASP's mean charges of an element differed by 0.01 e in the median, and by about 0.3 e at most, in perchlorates, where our DFT code's match a calculation with all the electrons."}, "notes": ["Sites are numbered by element in the order of the structure's list, and are given only where an element's atoms differ by 0.05 e or more.", "A Bader charge is not an oxidation state: in a salt it's usually smaller, and in an alloy it also counts how the atoms share the space.", "Our own script averages the atoms' charges, and gives any maximum of the density on a bond between two like atoms of a non-metal or metalloid to those atoms.", "The remaining notes are on the crystal's structure and ground state.", "The measured crystal that matches it was made under high pressure, and may be only metastable at normal pressure.", "In our tests on oxides, the gap in r²SCAN with a U missed measured ones by 0.5 eV on average, and was about as often too wide as too narrow.", "r²SCAN+U can choose the wrong magnetic order, or give one to a crystal that really has none."], "caution": "The crystal's structure or ground state is in some doubt; see the notes after the results.", "values": {"mean_charges_e": {"Fe": 1.5, "Si": 3.33, "O": -1.61}, "charges_of_unlike_sites_e": {"Fe1": 1.52, "Fe2": 1.47, "O1": -1.56, "O2": -1.57, "O3": -1.69}, "mean_basin_volumes_Å3": {"Fe": 10.4, "Si": 2.8, "O": 14.2}}, "structure": {"cell": {"a": 9.73, "b": 9.164, "c": 5.288, "beta": 108.69}, "sites": [["Fe", "4e", 0, 0.0966, 0.25], ["Fe", "4e", 0, 0.7455, 0.25], ["Si", "8f", 0.1993, 0.4145, 0.2377], ["O", "8f", 0.1206, 0.2614, 0.1306], ["O", "8f", 0.1246, 0.0864, 0.6598], ["O", "8f", 0.1448, 0.4719, 0.4834]], "relaxed_in": "r²SCAN+U (U = 2.5 eV on Fe)", "starting_structure": "a calculated one from the Materials Project"}, "ground_state": {"method": "r²SCAN+U", "program": "our DFT code", "energy_above_hull_meV_per_atom": 3, "magnetic_order": "antiferromagnetic"}, "notes_on_the_results": {"notes": ["The remaining notes are on the crystal's structure and ground state.", "The crystal's relaxation moved far from the starting structure."]}, "run_times": {"this_property": ["Our DFT code, r²SCAN+U single point with Bader charges (40 atoms, 84 k-points, spin-polarised): 57 s on 16 vCPUs (AMD EPYC)."]}}